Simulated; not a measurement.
{"material": "monolayer HfSe₂ on Ta(110)", "family": "contacts to monolayer semiconductors", "design": {"channel": "HfSe2", "contact": "Ta", "face": null}, "system": "monolayer HfSe₂ on Ta(110)", "channel": "HfSe₂", "contact": "Ta", "contact_structure": "bcc", "contact_face": "(110)", "method": "One unstrained sheet on a slab of the contact, relaxed in r²SCAN+rVV10 by our DFT code, with 0.1 eV of Gaussian smearing, from a structure that the learned potential PET-MAD had chosen and relaxed. The free sheet's HSE06 band edges, with spin–orbit shifts from r²SCAN in VASP, are placed by the electrostatic potential at the sheet's innermost atoms. The values are the cells' weighted mean.", "check_against_measurements": {"summary": "Against published spectra of 18 monolayers on clean conductors (such as those of Bruix et al.), hole barriers were 0.20 eV off (root mean square, and 0.64 at worst), and the change from one channel to another 0.13 eV off, while three monolayer transistors' electron barriers (Xing et al. and Liu et al.) were 0.16 to 0.63 eV under the calculated ones. The change from one contact to another is much less sure: in those spectra it was 0.23 eV off, no better than predicting no change (0.20), and in devices, mostly of thicker flakes that were calculated as one sheet, it was 0.34 eV off against 0.42, a gain that rests on one laboratory's series, with only 5 of 14 large calculated changes measured at half their size or more. One more measured contact gave no result, as its relaxation didn't settle. A later comparison, with one spectrum each of MoSSe, WSSe, PtTe₂, phosphorene, arsenene and PbI₂ (such as that of Sakano et al.), was worse: their hole barriers were 0.38 eV off (0.73 for phosphorene), and a change of channel 0.41 eV, against 0.73 for predicting none. Beyond those, only the dichalcogenides of Mo and W, PtSe₂, InSe and GaSe were compared. The other properties, the metallic compounds and most of the other contacts weren't.", "properties": {"electron barrier": {"bar": "missed, with an error of 0.23 eV in a change of contact in spectra, against 0.20 for predicting no change, though it met the bar in devices and, over all the spectra, for a change of channel", "least_change_taken_as_resolved": "0.45 eV"}, "hole barrier": {"bar": "missed, with an error of 0.23 eV in a change of contact in spectra, against 0.20 for predicting no change, though it met the bar in devices and, over all the spectra, for a change of channel", "least_change_taken_as_resolved": "0.45 eV"}}, "failed": {"a barrier's change between two contacts, against spectra": "an error in a change of 0.23 eV, against a bar of 0.40 and 0.20 for predicting no change, though it beat that against devices"}}, "limits": "This is an ideal, clean and static contact to an undoped sheet, unlike a metal that is evaporated straight onto one. The free sheet's edges are moved rigidly, which leaves out the contact's screening of the gap and the mixing of their states. Barriers read from transistors can be far lower. Only pure Fe, Co and Ni have spin, and no charge density wave is looked for. The sheet can shift one thin slab's work function by up to about 0.3 eV.", "notes": ["a spacing that is marked as unreliable counted the atoms within 0.9 Å of the sheet's lowest, and the one beside it is of its whole lowest plane"], "caution": "Some of these results are doubtful; see the notes after them.", "definitions": "The electron barrier is the sheet's conduction edge less the Fermi level, and the hole barrier the Fermi level less its valence edge. The spacing is between the two facing planes of atoms. The work of separation parts the two without letting either relax.", "free_sheet": {"structure": "1T", "lattice_A": [3.754, 3.754], "ionisation_energy_eV": 5.908, "electron_affinity_eV": 4.772}, "values": {"electron_barrier_eV": 0.397, "hole_barrier_eV": 0.739, "work_function_of_slab_underside_eV": 4.963, "vacuum_level_change_on_adding_sheet_eV": -0.37, "rigid_work_of_separation_J_per_m2": 2.526, "spacing_between_outer_planes_A": 2.182}, "cells": [{"contact_thickness": "4 planes", "contact_strains": [0.0069, -0.0135], "area_A2": 61.04, "weight": 0.5, "values": {"electron_barrier_eV": 0.399, "hole_barrier_eV": 0.737, "work_function_of_slab_underside_eV": 4.958, "vacuum_level_change_on_adding_sheet_eV": -0.371, "rigid_work_of_separation_J_per_m2": 2.517, "spacing_between_outer_planes_A": 2.183}, "largest_force_eV_per_A": 0.033, "structure_from_learned_potential": {"cell_A": [[-0.0, 6.503, 0.0], [-9.386, -3.251, 0.0], [0.0, 0.0, 26.502]], "symbols": ["Hf", "Se", "Se", "Hf", "Se", "Se", "Hf", "Se", "Se", "Hf", "Se", "Se", "Hf", "Se", "Se", "Ta", "Ta", "Ta", "Ta", "Ta", "Ta", "Ta", "Ta", "Ta", "Ta", "Ta", "Ta", "Ta", "Ta", "Ta", "Ta", "Ta", "Ta", "Ta", "Ta", "Ta", "Ta", "Ta", "Ta", "Ta", "Ta", "Ta", "Ta", "Ta", "Ta", "Ta", "Ta"], "positions_A": [[-11.287, 2.106, 17.95], [-11.344, 4.353, 19.365], [-9.389, 3.227, 16.441], [-7.492, 2.11, 17.953], [-7.431, 4.354, 19.368], [-5.837, 3.187, 16.127], [-9.386, 5.431, 17.947], [-9.389, 7.57, 19.502], [-7.612, 6.518, 16.119], [-3.756, 2.176, 17.68], [-3.851, 4.27, 19.297], [-1.778, 3.262, 16.12], [-5.634, 5.426, 17.677], [-5.54, 7.521, 19.296], [-3.552, 6.443, 16.127], [-7.004, -1.641, 14.019], [-4.751, -0.006, 13.812], [-7.037, 1.652, 14.018], [0.0, 0.003, 13.848], [-2.375, 1.61, 14.015], [-4.633, 3.247, 13.812], [0.002, 3.226, 13.924], [-2.345, 4.904, 14.021], [-7.04, 3.252, 11.635], [-4.693, -1.626, 11.635], [-7.04, 0.0, 11.635], [0.0, 4.877, 11.635], [-2.346, 0.0, 11.635], [-4.693, 1.626, 11.635], [0.0, 1.626, 11.635], [-2.346, 3.252, 11.635], [-7.04, 1.626, 9.233], [-4.693, 3.252, 9.233], [-7.04, -1.626, 9.233], [0.0, 3.252, 9.233], [-2.346, 4.877, 9.233], [-4.693, 0.0, 9.233], [0.0, 0.0, 9.233], [-2.346, 1.626, 9.233], [-7.04, 0.0, 7.0], [-4.693, 1.626, 7.0], [-7.04, 3.252, 7.0], [0.0, 1.626, 7.0], [-2.346, 3.252, 7.0], [-4.693, -1.626, 7.0], [0.0, 4.877, 7.0], [-2.346, 0.0, 7.0]]}, "structure_after_dft": {"cell_A": [[-0.0, 6.503, 0.0], [-9.386, -3.251, 0.0], [0.0, 0.0, 26.502]], "symbols": ["Hf", "Se", "Se", "Hf", "Se", "Se", "Hf", "Se", "Se", "Hf", "Se", "Se", "Hf", "Se", "Se", "Ta", "Ta", "Ta", "Ta", "Ta", "Ta", "Ta", "Ta", "Ta", "Ta", "Ta", "Ta", "Ta", "Ta", "Ta", "Ta", "Ta", "Ta", "Ta", "Ta", "Ta", "Ta", "Ta", "Ta", "Ta", "Ta", "Ta", "Ta", "Ta", "Ta", "Ta", "Ta"], "positions_A": [[-11.179, 2.237, 18.145], [-11.486, 4.463, 19.34], [-9.39, 3.306, 16.583], [-7.594, 2.236, 18.14], [-7.284, 4.467, 19.327], [-6.328, 3.254, 15.968], [-9.391, 5.408, 18.2], [-9.386, 7.605, 19.695], [-7.824, 6.538, 16.19], [-3.965, 2.324, 16.803], [-3.971, 4.265, 18.671], [-1.573, 3.28, 16.187], [-5.429, 5.582, 16.805], [-5.419, 7.516, 18.677], [-3.061, 6.502, 15.972], [-7.025, -1.602, 14.025], [-4.768, 0.029, 13.956], [-7.037, 1.608, 14.066], [0.001, -0.009, 13.901], [-2.358, 1.65, 14.022], [-4.616, 3.279, 13.953], [0.001, 3.221, 13.992], [-2.344, 4.86, 14.064], [-7.04, 3.252, 11.66], [-4.693, -1.626, 11.66], [-7.04, 0.0, 11.66], [0.0, 4.877, 11.66], [-2.346, 0.0, 11.66], [-4.693, 1.626, 11.66], [0.0, 1.626, 11.66], [-2.346, 3.252, 11.66], [-7.04, 1.626, 9.346], [-4.693, 3.252, 9.346], [-7.04, -1.626, 9.346], [0.0, 3.252, 9.346], [-2.346, 4.877, 9.346], [-4.693, 0.0, 9.346], [0.0, 0.0, 9.346], [-2.346, 1.626, 9.346], [-7.04, 0.0, 7.096], [-4.693, 1.626, 7.096], [-7.04, 3.252, 7.096], [0.0, 1.626, 7.096], [-2.346, 3.252, 7.096], [-4.693, -1.626, 7.096], [0.0, 4.877, 7.096], [-2.346, 0.0, 7.096]]}}, {"contact_thickness": "5 planes", "contact_strains": [0.0069, -0.0135], "area_A2": 61.04, "weight": 0.5, "values": {"electron_barrier_eV": 0.395, "hole_barrier_eV": 0.741, "work_function_of_slab_underside_eV": 4.968, "vacuum_level_change_on_adding_sheet_eV": -0.368, "rigid_work_of_separation_J_per_m2": 2.534, "spacing_between_outer_planes_A": 2.181}, "largest_force_eV_per_A": 0.017, "structure_from_learned_potential": {"cell_A": [[-0.0, 6.503, 0.0], [-9.386, -3.251, 0.0], [0.0, 0.0, 28.858]], "symbols": ["Hf", "Se", "Se", "Hf", "Se", "Se", "Hf", "Se", "Se", "Hf", "Se", "Se", "Hf", "Se", "Se", "Ta", "Ta", "Ta", "Ta", "Ta", "Ta", "Ta", "Ta", "Ta", "Ta", "Ta", "Ta", "Ta", "Ta", "Ta", "Ta", "Ta", "Ta", "Ta", "Ta", "Ta", "Ta", "Ta", "Ta", "Ta", "Ta", "Ta", "Ta", "Ta", "Ta", "Ta", "Ta", "Ta", "Ta", "Ta", "Ta", "Ta", "Ta", "Ta", "Ta"], "positions_A": [[-8.935, 3.732, 20.302], [-8.991, 5.978, 21.717], [-7.034, 4.851, 18.797], [-5.141, 3.732, 20.312], [-5.081, 5.98, 21.721], [-3.486, 4.812, 18.485], [-7.035, 7.058, 20.299], [-7.04, 9.194, 21.858], [-5.26, 8.144, 18.474], [-1.406, 3.799, 20.036], [-1.498, 5.896, 21.651], [0.57, 4.888, 18.474], [-3.282, 7.053, 20.034], [-3.188, 9.146, 21.656], [-1.202, 8.068, 18.48], [-7.039, -1.622, 16.202], [-4.658, -0.016, 16.372], [-7.038, 1.6, 16.277], [0.002, 0.026, 16.374], [-2.405, 1.619, 16.165], [-4.691, 3.278, 16.371], [-0.028, 3.235, 16.369], [-2.286, 4.872, 16.166], [-7.04, 3.252, 13.994], [-4.693, -1.626, 13.994], [-7.04, 0.0, 13.994], [0.0, 4.877, 13.994], [-2.346, 0.0, 13.994], [-4.693, 1.626, 13.994], [0.0, 1.626, 13.994], [-2.346, 3.252, 13.994], [-7.04, 1.626, 11.623], [-4.693, 3.252, 11.623], [-7.04, -1.626, 11.623], [0.0, 3.252, 11.623], [-2.346, 4.877, 11.623], [-4.693, 0.0, 11.623], [0.0, 0.0, 11.623], [-2.346, 1.626, 11.623], [-7.04, 0.0, 9.226], [-4.693, 1.626, 9.226], [-7.04, 3.252, 9.226], [0.0, 1.626, 9.226], [-2.346, 3.252, 9.226], [-4.693, -1.626, 9.226], [0.0, 4.877, 9.226], [-2.346, 0.0, 9.226], [-7.04, -1.626, 7.0], [-4.693, 0.0, 7.0], [-7.04, 1.626, 7.0], [0.0, 0.0, 7.0], [-2.346, 1.626, 7.0], [-4.693, 3.252, 7.0], [0.0, 3.252, 7.0], [-2.346, 4.877, 7.0]]}, "structure_after_dft": {"cell_A": [[-0.0, 6.503, 0.0], [-9.386, -3.251, 0.0], [0.0, 0.0, 28.858]], "symbols": ["Hf", "Se", "Se", "Hf", "Se", "Se", "Hf", "Se", "Se", "Hf", "Se", "Se", "Hf", "Se", "Se", "Ta", "Ta", "Ta", "Ta", "Ta", "Ta", "Ta", "Ta", "Ta", "Ta", "Ta", "Ta", "Ta", "Ta", "Ta", "Ta", "Ta", "Ta", "Ta", "Ta", "Ta", "Ta", "Ta", "Ta", "Ta", "Ta", "Ta", "Ta", "Ta", "Ta", "Ta", "Ta", "Ta", "Ta", "Ta", "Ta", "Ta", "Ta", "Ta", "Ta"], "positions_A": [[-8.835, 3.848, 20.478], [-9.129, 6.078, 21.674], [-7.039, 4.901, 18.911], [-5.246, 3.844, 20.477], [-4.949, 6.075, 21.672], [-3.973, 4.874, 18.312], [-7.038, 7.017, 20.517], [-7.042, 9.208, 22.023], [-5.467, 8.159, 18.518], [-1.612, 3.948, 19.143], [-1.627, 5.881, 21.018], [0.774, 4.905, 18.518], [-3.082, 7.204, 19.147], [-3.067, 9.134, 21.02], [-0.72, 8.12, 18.31], [-7.04, -1.636, 16.235], [-4.681, 0.022, 16.363], [-7.04, 1.598, 16.325], [0.004, -0.018, 16.4], [-2.423, 1.65, 16.288], [-4.695, 3.235, 16.403], [-0.013, 3.273, 16.366], [-2.272, 4.898, 16.288], [-7.04, 3.252, 13.997], [-4.693, -1.626, 13.997], [-7.04, 0.0, 13.997], [0.0, 4.877, 13.997], [-2.346, 0.0, 13.997], [-4.693, 1.626, 13.997], [0.0, 1.626, 13.997], [-2.346, 3.252, 13.997], [-7.04, 1.626, 11.679], [-4.693, 3.252, 11.679], [-7.04, -1.626, 11.679], [0.0, 3.252, 11.679], [-2.346, 4.877, 11.679], [-4.693, 0.0, 11.679], [0.0, 0.0, 11.679], [-2.346, 1.626, 11.679], [-7.04, 0.0, 9.34], [-4.693, 1.626, 9.34], [-7.04, 3.252, 9.34], [0.0, 1.626, 9.34], [-2.346, 3.252, 9.34], [-4.693, -1.626, 9.34], [0.0, 4.877, 9.34], [-2.346, 0.0, 9.34], [-7.04, -1.626, 7.1], [-4.693, 0.0, 7.1], [-7.04, 1.626, 7.1], [0.0, 0.0, 7.1], [-2.346, 1.626, 7.1], [-4.693, 3.252, 7.1], [0.0, 3.252, 7.1], [-2.346, 4.877, 7.1]]}}], "notes_on_the_results": {"notes": ["in the first cell, the atoms of the sheet's lowest plane differ in height by 0.6 Å, so the barriers are means over unlike places", "in the second cell, the atoms of the sheet's lowest plane differ in height by 0.6 Å, so the barriers are means over unlike places", "a bond in the sheet has changed by over 10%, so the barriers only say where the free sheet's edges would lie"]}, "run_times": ["starting structure from the learned potential PET-MAD, 2 runs (47 to 55 atoms): 22 to 38 s each on 16 vCPUs (AMD EPYC, Intel Xeon).", "r²SCAN+rVV10 relaxation in our DFT code, 2 runs (47 to 55 atoms): 861 to 1,576 s each on 16 vCPUs (AMD EPYC, Intel Xeon).", "r²SCAN+rVV10 single point in our DFT code, 2 runs (47 to 55 atoms): 189 to 193 s each on 16 vCPUs (AMD EPYC, Intel Xeon).", "r²SCAN+rVV10 single points on the whole and its two parts in our DFT code, 2 runs (47 to 55 atoms): 135 to 148 s each on 16 vCPUs (AMD EPYC, Intel Xeon)."]}